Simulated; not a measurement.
{"material": "amorphous Sr₀.₈Ga₀.₂O₁.₁ on 4H-SiC", "family": "amorphous insulators on GaN and silicon carbide", "design": {"channel": "4H-SiC", "host": "Sr", "guest": "Ga", "share": 0.2, "nitrogen": 0}, "what": "one cell of amorphous Sr₀.₈Ga₀.₂O₁.₁", "formula": "Ga10Sr40O55", "method": "Quenched from the melt with the learned potential PET-MAD, which also gave the vibrations, and relaxed with its cell in r²SCAN (our DFT code). The gap with vibrations is from one snapshot, so its difference from the gap at rest is noisy. A gap is at Γ. It passes over one filled level for every 20 anions, and up to as many empty ones that are spread over fewer than ten atoms. Our DFT code is version 0.2.0, and VASP is version 6.6.1, in our patched build r10. PET-MAD gives forces in two ways, as the gradient of its energy and by a quicker direct prediction, which needn't agree with it. This cell was quenched with the gradient, and the glasses in the method's own check against measurements with the direct forces. The optical permittivity is from r²SCAN in VASP.", "check_against_measurements": {"summary": "Barriers for holes were compared with 18 photoemission values from three groups, mostly of simple oxides on GaN. A change of insulator within one group's values was 0.63 eV off, against 1.03 eV for predicting no change, but among the metal oxides alone it was hardly better than predicting no change. Barriers for electrons failed the same check (1.6 eV off, no better than no change), and oxynitrides, the interface's own dipole and the other properties are unchecked.", "properties": {"barrier for holes": {"bar": "missed, with an error in a change of 0.63 eV, where 0.5 was allowed and predicting no change gives 1.03", "least_change_taken_as_resolved": "0.65 eV"}}, "failed": {"barrier for electrons": "an error in a change of 1.63 eV, against a bar of 0.50 and 1.60 for predicting no change"}}, "known_limit": "Against 12 measured cases on GaN and SiC, ten of this method's conduction edges were within about 0.8 eV, as often high as low. MgO's was about 3 eV too low, and that of an oxide of Al and Ti 1.5 eV too high. So a change in the barrier for electrons between insulators was no better than predicting none.", "caveats": ["By our own rule, a cell is partly crystallised if its cations' strongest Bragg peak is over half a perfect crystal's. Glassy ones have 0.15 to 0.4 of it, and some lie between.", "The hybrid's gaps of these glasses can miss those of real films by about 2 eV either way. Silica's is 9.9 eV against a measured 8.9 (Afanas'ev and Stesmans, 2000), and MgO's barriers on GaN are 2.3 eV for holes and 0.1 for electrons, against a measured 1.2 and 2.8 (Supardan and colleagues, 2019)."], "quench_ps": 13.8, "partly_crystallised": false, "density_g_cm3": 4.492, "optical_permittivity_zz": 3.264, "gap_ev": {"r2scan": 2.96, "hse06": 3.915, "dielectric_dependent_pbe0": 5.128, "dielectric_dependent_pbe0_with_vibrations": 4.839}, "cations": {"Ga": {"anions_around": 4.0, "median_bond_angstrom": 1.859}, "Sr": {"anions_around": 5.45, "median_bond_angstrom": 2.527}}, "largest_force_left_ev_angstrom": 0.032, "structure_from_learned_potential": {"lattice_angstrom": [[12.352, 0.0, 0.0], [0.0, 12.352, 0.0], [0.0, 0.0, 12.352]], "sites_fractional": [["O", 0.1827, 0.0744, 0.2742], ["Ga", 0.7957, 0.8449, 0.03], ["Sr", 0.4758, 0.8114, 0.0801], ["Sr", 0.1173, 0.978, 0.7061], ["Ga", 0.2753, 0.1334, 0.3731], ["O", 0.8195, 0.7069, 0.5768], ["O", 0.5497, 0.2424, 0.0203], ["Ga", 0.6803, 0.1528, 0.7205], ["Sr", 0.1943, 0.238, 0.5966], ["O", 0.8318, 0.7228, 0.1147], ["Sr", 0.8513, 0.8559, 0.2688], ["O", 0.4011, 0.8829, 0.2532], ["Sr", 0.0529, 0.4856, 0.968], ["Sr", 0.2447, 0.5854, 0.5026], ["O", 0.6885, 0.2213, 0.3492], ["O", 0.8418, 0.2226, 0.0535], ["Sr", 0.7982, 0.6202, 0.9426], ["O", 0.7089, 0.0618, 0.8374], ["O", 0.8613, 0.9628, 0.0932], ["Sr", 0.3031, 0.8367, 0.8705], ["O", 0.4706, 0.4945, 0.7936], ["Sr", 0.7083, 0.8953, 0.5314], ["Sr", 0.6747, 0.4061, 0.4108], ["O", 0.9278, 0.3003, 0.2709], ["O", 0.3061, 0.9657, 0.7301], ["O", 0.2455, 0.0665, 0.5039], ["O", 0.5885, 0.0419, 0.1947], ["Sr", 0.1398, 0.2271, 0.906], ["O", 0.6331, 0.5698, 0.525], ["O", 0.6233, 0.5223, 0.9907], ["O", 0.0183, 0.2376, 0.528], ["Sr", 0.0576, 0.8575, 0.014], ["Sr", 0.4116, 0.3678, 0.9577], ["Sr", 0.4986, 0.7493, 0.372], ["O", 0.1116, 0.8327, 0.8375], ["Sr", 0.9163, 0.2566, 0.6919], ["O", 0.6504, 0.8518, 0.0096], ["O", 0.0325, 0.8614, 0.5742], ["Sr", 0.1904, 0.4143, 0.2263], ["O", 0.5476, 0.9518, 0.428], ["Sr", 0.9746, 0.7499, 0.7385], ["Sr", 0.4068, 0.0964, 0.8117], ["O", 0.2392, 0.4649, 0.9412], ["O", 0.3603, 0.5012, 0.3609], ["O", 0.6543, 0.6534, 0.8017], ["O", 0.4722, 0.6463, 0.1975], ["Sr", 0.0772, 0.9661, 0.4156], ["Ga", 0.0039, 0.4925, 0.7029], ["O", 0.825, 0.5554, 0.369], ["Sr", 0.2822, 0.9983, 0.1178], ["Sr", 0.9856, 0.4083, 0.4313], ["Ga", 0.7453, 0.648, 0.4587], ["O", 0.0614, 0.3196, 0.079], ["O", 0.1284, 0.5869, 0.1292], ["Sr", 0.7673, 0.1172, 0.2065], ["Sr", 0.0293, 0.13, 0.1779], ["O", 0.5355, 0.1516, 0.6791], ["Sr", 0.8936, 0.0676, 0.921], ["O", 0.0216, 0.1291, 0.7903], ["O", 0.9216, 0.5626, 0.8102], ["Sr", 0.8614, 0.1717, 0.4394], ["Sr", 0.485, 0.3396, 0.6762], ["O", 0.0298, 0.7893, 0.3086], ["O", 0.317, 0.2685, 0.7984], ["O", 0.0708, 0.3774, 0.7726], ["Sr", 0.6794, 0.5875, 0.1752], ["Ga", 0.3676, 0.3747, 0.4445], ["O", 0.9038, 0.4415, 0.6039], ["O", 0.7133, 0.3004, 0.7558], ["Ga", 0.9162, 0.3361, 0.1254], ["O", 0.7523, 0.1105, 0.5931], ["Sr", 0.2029, 0.7298, 0.2488], ["Sr", 0.5238, 0.2541, 0.217], ["Ga", 0.4918, 0.993, 0.2955], ["Sr", 0.9601, 0.6007, 0.2221], ["Ga", 0.543, 0.5921, 0.8845], ["Sr", 0.2528, 0.4677, 0.7576], ["Sr", 0.5087, 0.6663, 0.6474], ["O", 0.4383, 0.6941, 0.9177], ["O", 0.3719, 0.7298, 0.5191], ["O", 0.3103, 0.4119, 0.5788], ["Sr", 0.7048, 0.3358, 0.9574], ["Sr", 0.5701, 0.1431, 0.482], ["O", 0.5825, 0.4422, 0.2531], ["O", 0.1107, 0.0493, 0.0232], ["Sr", 0.3056, 0.6054, 0.0435], ["O", 0.5684, 0.8477, 0.6468], ["O", 0.1004, 0.5907, 0.6455], ["O", 0.5022, 0.3265, 0.4766], ["O", 0.8635, 0.4706, 0.0802], ["Ga", 0.4487, 0.5044, 0.2386], ["Sr", 0.3924, 0.9217, 0.5662], ["O", 0.3695, 0.4238, 0.1425], ["O", 0.2444, 0.807, 0.073], ["O", 0.4166, 0.9773, 0.9715], ["Sr", 0.9966, 0.6931, 0.4855], ["O", 0.2598, 0.285, 0.3869], ["O", 0.9083, 0.0313, 0.3259], ["Sr", 0.6667, 0.8541, 0.8115], ["Sr", 0.5907, 0.0523, 0.0032], ["Sr", 0.7526, 0.5286, 0.6822], ["O", 0.8581, 0.8207, 0.8942], ["O", 0.4174, 0.1228, 0.3251], ["O", 0.7006, 0.7615, 0.3713], ["O", 0.103, 0.5507, 0.3694]]}, "structure_after_r2scan": {"lattice_angstrom": [[12.129, -0.207, -0.409], [-0.207, 12.291, 0.15], [-0.409, 0.15, 12.619]], "sites_fractional": [["O", 0.1805, 0.0558, 0.2671], ["Ga", 0.8082, 0.8319, 0.0344], ["Sr", 0.4786, 0.8081, 0.0828], ["Sr", 0.1087, 0.9998, 0.7202], ["Ga", 0.2784, 0.1273, 0.36], ["O", 0.82, 0.7097, 0.5677], ["O", 0.5304, 0.2359, 0.0055], ["Ga", 0.6645, 0.1393, 0.7325], ["Sr", 0.2261, 0.2183, 0.5919], ["O", 0.8342, 0.701, 0.1085], ["Sr", 0.8557, 0.8555, 0.2698], ["O", 0.4447, 0.9006, 0.2392], ["Sr", 0.0539, 0.4845, 0.9504], ["Sr", 0.2395, 0.5743, 0.4909], ["O", 0.7822, 0.2525, 0.4334], ["O", 0.8303, 0.2027, 0.0601], ["Sr", 0.8004, 0.6121, 0.9323], ["O", 0.6715, 0.0596, 0.8587], ["O", 0.902, 0.9404, 0.0905], ["Sr", 0.303, 0.8464, 0.8695], ["O", 0.4594, 0.5013, 0.7789], ["Sr", 0.7022, 0.8918, 0.5531], ["Sr", 0.6819, 0.4231, 0.4212], ["O", 0.946, 0.3357, 0.241], ["O", 0.3059, 0.9872, 0.7386], ["O", 0.2608, 0.06, 0.4895], ["O", 0.6196, 0.0995, 0.2362], ["Sr", 0.1368, 0.2193, 0.902], ["O", 0.6178, 0.5927, 0.5087], ["O", 0.6082, 0.5142, 0.9847], ["O", 0.0354, 0.2198, 0.5582], ["Sr", 0.0663, 0.8568, 0.0044], ["Sr", 0.408, 0.3829, 0.9488], ["Sr", 0.4915, 0.761, 0.3696], ["O", 0.106, 0.8397, 0.8292], ["Sr", 0.9043, 0.2674, 0.6927], ["O", 0.6626, 0.8575, 0.0428], ["O", 0.9941, 0.9172, 0.5794], ["Sr", 0.175, 0.3988, 0.2268], ["O", 0.5501, 0.9768, 0.4437], ["Sr", 0.952, 0.7738, 0.7254], ["Sr", 0.4267, 0.1088, 0.8363], ["O", 0.2422, 0.4849, 0.9225], ["O", 0.3554, 0.4961, 0.3549], ["O", 0.6518, 0.651, 0.797], ["O", 0.4686, 0.6424, 0.2001], ["Sr", 0.0959, 0.9461, 0.4154], ["Ga", 0.9982, 0.5043, 0.694], ["O", 0.8052, 0.5816, 0.354], ["Sr", 0.2981, 0.9981, 0.1235], ["Sr", 0.9723, 0.3607, 0.436], ["Ga", 0.733, 0.669, 0.4455], ["O", 0.0657, 0.305, 0.0555], ["O", 0.1228, 0.573, 0.1269], ["Sr", 0.8023, 0.1764, 0.2652], ["Sr", 0.0256, 0.0987, 0.1566], ["O", 0.5213, 0.1423, 0.6686], ["Sr", 0.8703, 0.0529, 0.9166], ["O", 0.9919, 0.1301, 0.8011], ["O", 0.9195, 0.5803, 0.7912], ["Sr", 0.9024, 0.0838, 0.5144], ["Sr", 0.4899, 0.3381, 0.6774], ["O", 0.034, 0.7771, 0.3257], ["O", 0.3163, 0.2712, 0.7939], ["O", 0.0535, 0.3883, 0.7753], ["Sr", 0.6639, 0.5926, 0.1653], ["Ga", 0.3724, 0.3709, 0.4412], ["O", 0.8945, 0.4555, 0.5881], ["O", 0.6999, 0.2899, 0.7575], ["Ga", 0.9239, 0.3233, 0.095], ["O", 0.7488, 0.0833, 0.6301], ["Sr", 0.1883, 0.712, 0.2473], ["Sr", 0.5002, 0.2643, 0.1912], ["Ga", 0.514, 0.016, 0.3047], ["Sr", 0.946, 0.5577, 0.2133], ["Ga", 0.5372, 0.5935, 0.8741], ["Sr", 0.246, 0.46, 0.7431], ["Sr", 0.4905, 0.6643, 0.6353], ["O", 0.4503, 0.7059, 0.9116], ["O", 0.356, 0.738, 0.5004], ["O", 0.3176, 0.406, 0.5703], ["Sr", 0.698, 0.3275, 0.9508], ["Sr", 0.6079, 0.1604, 0.4924], ["O", 0.582, 0.4366, 0.254], ["O", 0.1314, 0.0458, 0.0134], ["Sr", 0.3024, 0.6075, 0.0461], ["O", 0.559, 0.8416, 0.6584], ["O", 0.1055, 0.5874, 0.6306], ["O", 0.512, 0.3288, 0.479], ["O", 0.8636, 0.45, 0.0366], ["Ga", 0.444, 0.4989, 0.2412], ["Sr", 0.4021, 0.9455, 0.5818], ["O", 0.3628, 0.4183, 0.1396], ["O", 0.2503, 0.8019, 0.0783], ["O", 0.4334, 0.9722, 0.9809], ["Sr", 0.9817, 0.6526, 0.4721], ["O", 0.261, 0.2767, 0.3829], ["O", 0.9218, 0.0331, 0.3308], ["Sr", 0.6247, 0.85, 0.839], ["Sr", 0.6136, 0.055, 0.0442], ["Sr", 0.7492, 0.5522, 0.6684], ["O", 0.8411, 0.8242, 0.8923], ["O", 0.4099, 0.127, 0.2957], ["O", 0.6936, 0.7929, 0.3733], ["O", 0.0863, 0.5264, 0.3664]]}, "run_times": ["r²SCAN and HSE06 on the channel's crystal in our DFT code (8 atoms): 8 s on 16 vCPUs (Intel Xeon).", "melt and quench of the insulator on the channel with PET-MAD, 10 runs (285 atoms): 1,102 to 1,656 s each on 16 vCPUs (AMD EPYC).", "r²SCAN relaxation of the stack in our DFT code, 10 runs (381 atoms): 275 to 847 s each on 16 vCPUs (AMD EPYC, Intel Xeon).", "melt, quench and vibrations of the glass with PET-MAD, on its energy's gradient, 6 runs (105 atoms): 2,584 to 2,946 s each on 4 vCPUs (AMD EPYC).", "r²SCAN relaxation of the glass in our DFT code, 6 runs (105 atoms): 150 to 628 s each on 16 vCPUs (AMD EPYC, Intel Xeon).", "levels of the glass in our DFT code, once with HSE06 and twice with dielectric-dependent PBE0, 6 runs (105 atoms): 450 to 543 s each on 16 vCPUs (AMD EPYC, Intel Xeon)."]}